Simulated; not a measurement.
{"formula": "BaMoF5", "space_group": "C2/c", "property": "phonon spectrum", "method": {"name": "harmonic phonons by finite displacements in r²SCAN+U", "program": "Our DFT code for the forces and phonopy 4.13 for the interpolation, with our own scripts for the force constants and sums", "known_error": "In our tests of r²SCAN, 11 of 136 crystals with a measured structure had an imaginary mode, and in 7 crystals whose lowest mode was at 20i to 73i cm⁻¹, VASP's lay within 9 cm⁻¹ of it."}, "notes": ["The LO–TO splitting is from Born charges and ε∞ found by perturbation theory in our DFT code with PBEsol+U, on the crystal as relaxed in PBEsol+U, with a U of 4.38 eV on Mo, so the longitudinal modes and the highest frequency are less sure than the rest.", "The optical frequencies at Γ are without the shift of the longitudinal modes.", "The zone's boundary is listed only where a wave doubles the cell.", "Wavevectors q are in the reciprocal axes of the conventional cell.", "The remaining notes are on the crystal's structure and ground state.", "The gap in r²SCAN+U may be too narrow, but a U on Mo or W can also open a gap in a crystal that is really a metal.", "r²SCAN+U can choose the wrong magnetic order, or give one to a crystal that really has none."], "caution": "Some of these results are doubtful; see the notes after them.", "values": {"has_imaginary_modes": null, "highest_frequency_cm-1": 594, "optical_frequencies_at_gamma_cm-1": [29, 38, 46, 82, 82, 94, 102, 107, 111, 128, 137, 142, 142, 158, 166, 174, 178, 179, 182, 183, 198, 210, 216, 235, 236, 237, 238, 246, 325, 423, 431, 432, 434, 448, 468, 477, 511, 544, 557], "highest_longitudinal_frequency_at_gamma_cm-1": 594, "frequencies_at_zone_boundary_cm-1": {"q = (1, 0, 0)": [1, 29, 40, 42, 43, 61, 84, 85, 88, 105, 106, 117, 124, 131, 138, 140, 148, 158, 167, 177, 178, 184, 196, 196, 211, 216, 235, 239, 242, 247, 252, 326, 423, 432, 434, 435, 468, 482, 491, 511, 556, 557], "q = (1/2, 1/2, 0)": [34, 40, 45, 50, 62, 63, 74, 82, 86, 91, 108, 108, 119, 134, 137, 140, 155, 165, 176, 177, 181, 184, 186, 205, 214, 216, 222, 238, 244, 250, 269, 310, 423, 431, 440, 441, 459, 477, 485, 542, 560, 562], "q = (0, 0, 1/2)": [34, 34, 50, 50, 57, 57, 83, 83, 94, 94, 112, 112, 124, 124, 144, 144, 165, 165, 176, 176, 181, 181, 201, 201, 211, 211, 223, 223, 240, 240, 298, 298, 432, 432, 440, 440, 464, 464, 521, 521, 556, 556], "q = (1/2, 1/2, 1/2)": [36, 51, 57, 58, 58, 65, 84, 86, 92, 94, 115, 115, 118, 118, 132, 136, 161, 168, 176, 177, 181, 185, 198, 204, 213, 213, 228, 230, 246, 251, 276, 278, 429, 430, 449, 454, 465, 467, 509, 524, 553, 560], "q = (1, 0, 1/2)": [41, 41, 52, 52, 63, 63, 94, 94, 101, 101, 115, 115, 117, 117, 130, 130, 152, 152, 175, 175, 182, 182, 201, 201, 213, 213, 236, 236, 239, 239, 288, 288, 433, 433, 441, 441, 466, 466, 507, 507, 562, 562]}, "dispersion_cm-1": {"(ζ, 0, 0)": {"ζ = 0": [0, 0, 0, 29, 38, 46, 82, 82, 94, 103, 107, 111, 128, 137, 142, 158, 165, 169, 174, 178, 180, 182, 183, 198, 210, 216, 235, 237, 237, 238, 246, 325, 423, 431, 432, 434, 448, 468, 511, 544, 557, 594], "ζ = 1/2*": [10, 20, 35, 43, 48, 60, 82, 84, 88, 93, 106, 121, 126, 128, 145, 148, 158, 161, 167, 174, 178, 184, 193, 196, 216, 220, 233, 237, 239, 241, 247, 327, 423, 432, 433, 435, 453, 482, 488, 526, 563, 580], "ζ = 1": [1, 29, 40, 42, 43, 61, 84, 85, 88, 105, 106, 117, 124, 131, 138, 140, 148, 158, 167, 177, 178, 184, 196, 196, 211, 216, 235, 239, 242, 247, 252, 326, 423, 432, 434, 435, 468, 482, 491, 511, 556, 557]}, "(0, ζ, 0)": {"ζ = 0": [0, 0, 0, 29, 38, 46, 82, 82, 94, 102, 107, 115, 137, 138, 142, 156, 158, 166, 174, 178, 179, 183, 187, 198, 210, 216, 236, 236, 237, 239, 246, 329, 423, 432, 434, 448, 468, 477, 503, 536, 544, 557], "ζ = 1/2*": [36, 45, 45, 49, 51, 61, 75, 86, 89, 95, 104, 113, 125, 130, 130, 142, 164, 165, 167, 175, 179, 184, 184, 207, 208, 216, 222, 243, 247, 249, 269, 310, 424, 430, 440, 440, 466, 489, 499, 521, 554, 557], "ζ = 1": [1, 29, 40, 42, 43, 61, 84, 85, 88, 105, 106, 117, 124, 131, 138, 140, 148, 158, 167, 177, 178, 184, 196, 196, 211, 216, 235, 239, 242, 247, 252, 326, 423, 432, 434, 435, 468, 482, 491, 511, 556, 557]}, "(0, 0, ζ)": {"ζ = 0": [0, 0, 0, 29, 38, 46, 82, 92, 94, 104, 107, 111, 128, 137, 142, 146, 158, 167, 174, 178, 179, 182, 183, 198, 210, 216, 235, 236, 237, 238, 276, 325, 431, 432, 434, 448, 455, 468, 511, 535, 544, 557], "ζ = 1/4*": [25, 31, 31, 36, 53, 57, 73, 91, 92, 101, 110, 115, 120, 131, 145, 146, 160, 170, 171, 177, 179, 185, 187, 203, 210, 214, 228, 232, 238, 240, 282, 316, 431, 432, 435, 444, 459, 467, 514, 529, 550, 558], "ζ = 1/2": [34, 34, 50, 50, 57, 57, 83, 83, 94, 94, 112, 112, 124, 124, 144, 144, 165, 165, 176, 176, 181, 181, 201, 201, 211, 211, 223, 223, 240, 240, 298, 298, 432, 432, 440, 440, 464, 464, 521, 521, 556, 556]}}, "density_of_states": {"bin_width_cm-1": 40, "percent_of_modes": [4, 12, 13, 11, 15, 12, 7, 2, 0, 0, 7, 7, 4, 5, 2], "percent_imaginary": "<0.1"}, "mean_frequency_cm-1": null, "zero_point_energy_meV_per_atom": null, "vibrational_entropy_J_per_K_mol_atoms": null, "isochoric_heat_capacity_J_per_K_mol_atoms": null}, "structure": {"cell": {"a": 10.001, "b": 7.269, "c": 8.281, "beta": 114.44}, "sites": [["Ba", "4e", 0, 0.4558, 0.25], ["Mo", "4a", 0, 0, 0], ["F", "4e", 0, 0.067, 0.25], ["F", "8f", 0.0095, 0.2823, 0.9725], ["F", "8f", 0.2225, 0.019, 0.6128]], "relaxed_in": "r²SCAN+U (U = 2.7 eV on Mo)", "starting_structure": "a calculated one from the Alexandria database"}, "ground_state": {"method": "r²SCAN+U", "program": "our DFT code", "energy_above_hull_meV_per_atom": 45, "magnetic_order": "antiferromagnetic"}, "notes_on_the_results": {"notes": ["The force constants are from frozen waves at 6 distinct wavevectors, on a superlattice that is at least 12 Å across. One more wave was calculated, where the interpolation was imaginary.", "It isn't settled whether any mode is imaginary. The lowest calculated mode is 12i cm⁻¹ at q = (2/3, 0, −1/3). That mode's stiffness is within the calculation's noise of zero. It has 55% of its kinetic energy on F, 27% on Ba and 18% on Mo. F moves furthest.", "The sums over the modes don't count as values, since they need every mode to be real, which is in doubt. With every imaginary mode taken as a real one of the same size, the sums over the zone give a mean frequency of 228 cm⁻¹, a zero-point energy of 42.5 meV per atom, and at 298 K an entropy of 30.8 and a heat capacity of 21.9 J/(K·mol of atoms). The lowest gap in the spectrum runs from 329 to 422 cm⁻¹.", "The forces are those of its calculated antiferromagnetic order at 0 K.", "The dispersion's lines are in the reciprocal axes of the conventional cell, and run from Γ up to the wave that doubles the primitive cell. A point with * is interpolated, which is least sure for the lowest branches, and can make a real mode imaginary. At ζ = 0 the longitudinal modes have their shift for that direction. Here the interpolation may well make the lowest modes too soft.", "The remaining notes are on the crystal's structure and ground state.", "The crystal lies 45 meV per atom above another structure of this formula, one built by analogy with a form of BaCrF₅, in space group P2_12_12_1."]}, "run_times": {"this_property": ["Our DFT code, r²SCAN+U single point, 131 runs (spin-polarised): from 11 s (14 atoms, 45 k-points) to 46 s (42 atoms, 15 k-points) on 16 vCPUs, summing to 66 min.", "Our DFT code, PBEsol+U single point (14 atoms, 45 k-points, spin-polarised): 14 s on 4 vCPUs (AMD EPYC).", "Our DFT code, PBEsol+U single point (14 atoms, 144 k-points, spin-polarised): 13 s on 16 vCPUs (AMD EPYC).", "Our DFT code, PBEsol+U relaxation (14 atoms, 45 k-points, spin-polarised, 5 steps): 10 s on 16 vCPUs (AMD EPYC).", "Our DFT code, PBEsol+U single point with band energies, 2 runs (14 atoms, 144 k-points, spin-polarised): 23 s (bands at 52 k-points) and 26 s (bands at 179 k-points) on 16 vCPUs (AMD EPYC).", "Our DFT code, PBEsol+U DFPT permittivity and Born charges with their ground state (14 atoms, 45 k-points, further k-points of its own for the field's response, spin-polarised): 51 s on 16 vCPUs (AMD EPYC).", "phonopy, phonon spectrum and thermal properties from given force constants (14 atoms): 4 s on 4 vCPUs (AMD EPYC).", "phonopy, phonon density of states from given force constants (14 atoms): 2 s on 4 vCPUs (AMD EPYC).", "phonopy, phonon dispersion from given force constants (14 atoms): 2 s on 4 vCPUs (AMD EPYC).", "Together these used 18 vCPU-hours."]}}